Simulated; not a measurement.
{"formula": "Hf3TiCu2", "space_group": "P4mm", "property": "Bader charges", "method": {"name": "r²SCAN, with Bader's analysis of the density", "program": "our DFT code", "known_error": "In our tests on over 100 crystals, our DFT code's and VASP's mean charges of an element differed by 0.01 e in the median, and by about 0.3 e at most, in perchlorates, where our DFT code's match a calculation with all the electrons."}, "notes": ["Sites are numbered by element in the order of the structure's list, and are given only where an element's atoms differ by 0.05 e or more.", "A Bader charge is not an oxidation state: in a salt it's usually smaller, and in an alloy it also counts how the atoms share the space.", "Our own script averages the atoms' charges, and gives any maximum of the density on a bond between two like atoms of a non-metal or metalloid to those atoms.", "Electrons between the atoms, as in an electride, count as an atom's unless the density has a maximum there.", "The values leave out spin–orbit coupling."], "structure": {"cell": {"a": 3.114, "c": 10.943}, "sites": [["Hf", "1a", 0, 0, 0], ["Hf", "1a", 0, 0, 0.3231], ["Hf", "1b", 0.5, 0.5, 0.5181], ["Ti", "1b", 0.5, 0.5, 0.8235], ["Cu", "1a", 0, 0, 0.6868], ["Cu", "1b", 0.5, 0.5, 0.1611]], "relaxed_in": "r²SCAN", "starting_structure": "a calculated one from the Open Quantum Materials Database"}, "values": {"mean_charges_e": {"Hf": 0.59, "Ti": 0.92, "Cu": -1.22}, "charges_of_unlike_sites_e": {"Hf1": 0.34, "Hf2": 0.73, "Hf3": 0.7}, "mean_basin_volumes_Å3": {"Hf": 18.3, "Ti": 12.6, "Cu": 18.7}, "electrons_outside_the_atoms_per_formula_unit": 0.25}, "ground_state": {"method": "r²SCAN", "program": "our DFT code", "energy_above_hull_meV_per_atom": 13, "magnetic_order": "none"}, "notes_on_the_results": {"notes": ["The density has maxima away from the nuclei, whose 0.25 electrons per formula unit belong to no atom."]}, "run_times": {"this_property": ["Our DFT code, r²SCAN single point with Bader charges (6 atoms, 768 k-points): 48 s on 4 vCPUs (AMD EPYC)."]}}